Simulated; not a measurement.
{"formula": "C8H3BrO4Zn", "space_group": "P2_1/c", "property": "refractive index and optical absorption", "method": {"name": "r²SCAN+rVV10 by independent particles, moved to HSE06's gap, without excitons, local fields, phonons or spin–orbit coupling", "program": "dft", "known_error": "In our tests on 54 crystals with direct gaps over 1.2 eV, it missed the refractive index measured below the gap by 3% on average, while Abbe numbers were about a quarter too high, and absorption near the edge was often only half the measured."}, "notes": ["Local fields, which are strong in a molecule or a molecular ion, would lower the index most along its bonds, and can halve the birefringence, though they hardly changed a carbonate's.", "Coordinates of k are in the reciprocal axes of the conventional cell.", "The remaining notes are on the crystal's structure and ground state.", "The gap in r²SCAN+rVV10 is typically 20 to 30% too narrow, by our tests."], "caution": "The crystal's structure or ground state is in some doubt; see the notes after the results.", "values": {"refractive_index_at_long_wavelengths": 1.83, "electronic_permittivity": 3.36, "refractive_index_at_589_nm": 1.89, "refractive_index_at_589_nm_by_polarisation": {"at 33° from a": 1.7, "along b": 1.89, "at 40° from c": 2.07}, "birefringence_at_long_wavelengths": 0.328, "birefringence_at_589_nm": 0.376, "abbe_number": 19, "onset_of_direct_absorption_at_1_per_μm_eV": 4.26, "onset_above_band_gap_eV": 0.06, "onset_of_direct_absorption_at_10_per_μm_eV": 4.44, "direct_absorption_at_589_nm_per_μm": 0, "efficiency_of_an_ideal_solar_cell_0.5_μm_thick_by_direct_absorption_percent": 0.0}, "structure": {"cell": {"a": 4.65, "b": 15.316, "c": 11.474, "beta": 96.25}, "sites": [["Zn", "4e", 0.2085, 0.1003, 0.0133], ["H", "4e", 0.073, 0.692, 0.7732], ["H", "4e", 0.124, 0.0481, 0.4866], ["H", "4e", 0.3186, 0.5171, 0.1791], ["C", "4e", 0.2186, 0.542, 0.6776], ["C", "4e", 0.2533, 0.6613, 0.8248], ["C", "4e", 0.258, 0.7105, 0.4553], ["C", "4e", 0.2937, 0.08, 0.5427], ["C", "4e", 0.36, 0.5829, 0.7864], ["C", "4e", 0.3737, 0.702, 0.9273], ["C", "4e", 0.405, 0.1578, 0.5044], ["C", "4e", 0.4052, 0.0434, 0.6483], ["O", "4e", 0.0065, 0.1972, 0.0794], ["O", "4e", 0.03, 0.0695, 0.8608], ["O", "4e", 0.3536, 0.0189, 0.1332], ["O", "4e", 0.4164, 0.6539, 0.5095], ["Br", "4e", 0.2626, 0.1929, 0.3506]], "relaxed_in": "r²SCAN+rVV10", "starting_structure": "a measured one from the Crystallography Open Database"}, "ground_state": {"method": "r²SCAN+rVV10", "program": "dft", "energy_above_hull_meV_per_atom": 231, "magnetic_order": "none"}, "notes_on_the_results": {"notes": ["Every transition is moved up by 0.75 eV, which makes the least direct gap 4.26 eV, as in HSE06. The band gap in HSE06 is 4.20 eV, and without phonons nothing is absorbed between the two.", "The transition across r²SCAN+rVV10's least direct gap, at the zone-boundary point k = (0.5, 0, 0), is weak: its Kane energy 2|p|²/m is 0.76 eV, as a mean over polarisations. The first transition at that point whose mean Kane energy is 1 eV or more lies 0.27 eV higher.", "Some polarisation reaches 1 per μm at 4.26 eV, and at 4.39 eV all of them do, a spread of 0.13 eV. The first polarisation lies along b and the last at 3° from a, 90° apart.", "Up to 11 eV, the mean ε₂, smoothed by 0.1 eV, has peaks of 5.7 at 4.6 eV, 4.2 at 5.1 eV and 2.5 at 9.3 eV.", "The onsets share the error of HSE06's gap. In our tests on crystals other than halides to which it gave 4 to 6 eV, HSE06 missed 14 measured band gaps by 0.4 eV on average, nearly always too narrow, and 28 edges of absorption by as much, either way.", "The remaining notes are on the crystal's structure and ground state.", "Its volume ends 6% smaller than in the measured structure from which it began."]}, "run_times": {"this_property": ["HSE06 single point with band energies (68 atoms, 8 k-points, bands at 4 k-points): 38 s on 32 vCPUs (AMD EPYC).", "r²SCAN+rVV10 single point with independent-particle optics (68 atoms, 20 k-points, 10-point k-mesh for the optics, 339 bands, k·p interpolation between the k-points): 63 s on 16 vCPUs (AMD EPYC).", "r²SCAN+rVV10 single point with independent-particle optics (68 atoms, 20 k-points, 1 k-point for the optics, 109 empty bands): 47 s on 16 vCPUs (AMD EPYC).", "Together these used 50 vCPU-minutes."]}}